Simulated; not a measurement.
{"formula": "Ti2Nb3Al3", "space_group": "Pmmm", "property": "electric field gradients and quadrupole couplings", "method": {"name": "r²SCAN", "program": "dft", "known_error": "In our tests on 74 crystals, 83 quadrupole couplings of various elements lay typically 10% from the measured ones, and within 25% four times in five, though small ones can be far off."}, "notes": ["The gradients are for atoms at rest. Vzz is the tensor's principal value of largest size. A coupling is the size of eQVzz/h, for the isotope's tabulated quadrupole moment Q (Stone, IAEA, INDC(NDS)-0833, 2021). A site's number counts its element's sites in the structure's order."], "caution": "Some of these results are doubtful; see the notes after them.", "values": {"sites": {"Ti": {"Vzz_1e21_V_per_m2": 2.55, "asymmetry": 0.76, "isotope": "49Ti", "quadrupole_coupling_size_MHz": 15.2, "highest_NQR_line_MHz": 3.06}, "Nb1": {"Vzz_1e21_V_per_m2": -5.21, "asymmetry": 0.51, "isotope": "93Nb", "quadrupole_coupling_size_MHz": 40.3, "highest_NQR_line_MHz": 6.58}, "Nb2": {"Vzz_1e21_V_per_m2": -1.81, "asymmetry": 0.85, "isotope": "93Nb", "quadrupole_coupling_size_MHz": 14.0, "highest_NQR_line_MHz": 2.19}, "Al1": {"Vzz_1e21_V_per_m2": -0.73, "asymmetry": 0.66, "Vzz_axis": "along b", "isotope": "27Al", "quadrupole_coupling_size_MHz": 2.59, "highest_NQR_line_MHz": 0.726}, "Al2": {"Vzz_1e21_V_per_m2": -2.47, "asymmetry": 0.24, "Vzz_axis": "along c", "isotope": "27Al", "quadrupole_coupling_size_MHz": 8.77, "highest_NQR_line_MHz": 2.6}, "Al3": {"Vzz_1e21_V_per_m2": -2.34, "asymmetry": 0.05, "Vzz_axis": "along c", "isotope": "27Al", "quadrupole_coupling_size_MHz": 8.28, "highest_NQR_line_MHz": 2.48}}}, "structure": {"cell": {"a": 3.763, "b": 4.195, "c": 8.494}, "sites": [["Ti", "2q", 0, 0, 0.2534], ["Nb", "1e", 0, 0.5, 0], ["Nb", "2t", 0.5, 0.5, 0.2494], ["Al", "1b", 0.5, 0, 0], ["Al", "1d", 0.5, 0, 0.5], ["Al", "1g", 0, 0.5, 0.5]], "relaxed_in": "r²SCAN", "starting_structure": "a calculated one from the Alexandria database"}, "ground_state": {"method": "r²SCAN", "program": "dft", "energy_above_hull_meV_per_atom": 65, "magnetic_order": "none"}, "notes_on_the_results": {"notes": ["By Löwdin's projections, Al1's p orbital along the axis of Vzz holds 0.84 electrons, and the two across it 0.84 each on average; Al2's p orbital along the axis of Vzz holds 0.96 electrons, and the two across it 0.76 each on average; Al3's p orbital along the axis of Vzz holds 0.92 electrons, and the two across it 0.73 each on average. These counts move charge from anions to cations, so they compare only between sites with like neighbours, and to about 0.03 electron. In our tests such counts followed large changes of a gradient, but not always those of about 10%.", "At Ti, Nb1 and Nb2, a coarser mesh of k-points may change the gradient by up to a quarter, or by 0.04 × 10²¹ V/m² where it is small.", "Where the asymmetry is near 1, Vzz's sign and axis say little."]}, "run_times": {"this_property": ["r²SCAN single point with electric field gradients, 2 runs (8 atoms): 9 s (1,430 k-points) and 14 s (2,912 k-points) on 16 vCPUs (AMD EPYC).", "r²SCAN single point (8 atoms, 648 k-points): 27 s on 4 vCPUs (AMD EPYC).", "Together these used 7.9 vCPU-minutes."]}}